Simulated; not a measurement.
{"formula": "Ca3Hf3MoN8", "space_group": "R-3m", "property": "lattice thermal conductivity", "of": {"temperature_K": 300}, "method": {"name": "harmonic phonons by finite displacements in r²SCAN", "program": "Our DFT code for the forces and phonopy 4.13 for the interpolation, with our own scripts for the force constants and sums", "known_error": "In our tests of r²SCAN, 11 of 136 crystals with a measured structure had an imaginary mode, and in 7 crystals whose lowest mode was at 20i to 73i cm⁻¹, VASP's lay within 9 cm⁻¹ of it."}, "notes": ["The values leave out spin–orbit coupling."], "caution": "Some of these results are doubtful; see the notes after them.", "values": {"conductivity_W_per_m_K": null}, "structure": {"cell": {"a": 6.405, "c": 16.821}, "sites": [["Ca", "9d", 0.5, 0, 0.5], ["Hf", "9e", 0.5, 0, 0], ["Mo", "3a", 0, 0, 0], ["N", "6c", 0, 0, 0.2626], ["N", "18h", 0.1563, 0.8437, 0.0664]], "relaxed_in": "r²SCAN", "starting_structure": "a calculated one from the Alexandria database"}, "ground_state": {"method": "r²SCAN", "program": "our DFT code", "energy_above_hull_meV_per_atom": 85, "magnetic_order": "none"}, "notes_on_the_results": {"notes": ["No conductivity was calculated, since the Boltzmann equation needs every phonon to be real.", "There are imaginary modes at 4 of the 4 wavevectors that were calculated. The lowest calculated mode is 216i cm⁻¹ at Γ. It has 41% of its kinetic energy on N, 33% on Mo and 20% on Hf, and moves the atoms mostly perpendicular to c. N moves furthest. So the crystal would distort at 0 K, unless zero-point motion prevents it. Heat can make such a structure stable, which harmonic phonons can't show.", "The remaining notes are on the crystal's structure and ground state.", "At its size, the gap in r²SCAN is typically 20 to 40% too narrow, by our tests, and can be under half the real one."]}, "run_times": {"this_property": ["Our DFT code, r²SCAN single point (15 atoms, 400 k-points): 34 s on 4 vCPUs (Intel Xeon).", "Our DFT code, r²SCAN single point, 49 runs: from 16 s (15 atoms, 400 k-points) to 2.8 min (30 atoms, 200 k-points) on 16 vCPUs, summing to 74 min.", "Our DFT code, r²SCAN DFPT permittivity and Born charges with their ground state (15 atoms, 6×6×6 k-mesh, 8×8×8 k-mesh for the density and further k-points of its own for the field's response): 3.2 min on 16 vCPUs (Intel Xeon).", "phonopy, phonon spectrum and thermal properties from given force constants (15 atoms): 4 s on 4 vCPUs (AMD EPYC).", "phonopy, phonon density of states from given force constants (15 atoms): 2 s on 4 vCPUs (AMD EPYC).", "Together these used 21 vCPU-hours."]}}